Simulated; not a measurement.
{"formula": "BaCaTa2O7", "space_group": "Immm", "property": "Seebeck coefficient against doping and temperature", "of": {"carriers": "holes"}, "method": {"name": "Boltzmann equation at a constant relaxation time, on HSE06's bands with spin–orbit coupling, as our own script fitted them to its levels and r²SCAN's", "program": "The DFT code and BoltzTraP2 26.3.1", "known_error": "In our only tests with gaps over 1 eV in r²SCAN, on three oxides and TiCoSb, whose gaps reach 2.2 eV, it fell short of all 14 measured coefficients, typically by a third. Our checks add no k-points between the lines that a note describes, so a value can occasionally be off by several times what they show, above all where many bands cross near an edge, as in a supercell."}, "notes": ["Each mass is that of one parabolic band with as many holes and the same conductivity or Seebeck coefficient.", "While one sign of carrier conducts, the coefficient depends on how the relaxation time changes with energy, and not on its length. The second set of values has scattering in proportion to the density of states, which in doped crystals missed measurements by more, nearly always falling short, and sometimes had the wrong sign.", "The highest power factor is sought among the dopings of 10¹⁷ to 10²¹ per cm³ that give the coefficient the carriers' own sign, and leave the Fermi level within 0.5 eV of the gap.", "Doping only moves the Fermi level in the static crystal's bands, which is crude at 10²¹ per cm³. Phonon drag and polarons are left out, and whether the crystal can be so doped or so heated isn't calculated.", "The remaining notes are on the crystal's structure and ground state.", "The gap in r²SCAN is typically 20 to 30% too narrow, by our tests."], "caution": "Some of these results are doubtful; see the notes after them.", "values": {"net_doping_per_cm3": [1e+18, 1e+19, 1e+20, 1e+21], "seebeck_coefficient_microvolt_per_K": {"300 K": [654, 456, 256, 47], "600 K": [697, 498, 299, 100], "900 K": [732, 534, 335, 142]}, "seebeck_coefficient_with_scattering_by_density_of_states_microvolt_per_K": {"300 K": [684, 486, 287, 50], "600 K": [703, 504, 303, 74], "900 K": [714, 515, 315, 101]}, "seebeck_coefficient_by_axis_microvolt_per_K": {"a": {"300 K": [656, 458, 258, 47], "600 K": [697, 498, 299, 98], "900 K": [727, 528, 330, 133]}, "b": {"300 K": [579, 380, 176, null], "600 K": [null, null, null, null], "900 K": [904, 706, 516, 367]}, "c": {"300 K": [null, null, null, null], "600 K": [null, null, null, null], "900 K": [null, null, null, null]}}, "conductivity_over_relaxation_time_1e18_per_ohm_m_s": {"300 K": [0.014, 0.14, 1.4, 12], "600 K": [0.013, 0.13, 1.2, 11], "900 K": [0.011, 0.11, 1.1, 9.8]}, "conductivity_over_relaxation_time_by_axis_1e18_per_ohm_m_s": {"a": {"300 K": [0.04, 0.4, 4.0, 37], "600 K": [0.037, 0.37, 3.7, 33], "900 K": [0.033, 0.32, 3.2, 28]}, "b": {"300 K": [0.00093, 0.0092, 0.081, null], "600 K": [null, null, null, null], "900 K": [0.0007, 0.007, 0.071, 0.89]}, "c": {"300 K": [null, null, null, null], "600 K": [null, null, null, null], "900 K": [null, null, null, null]}}, "fermi_level_below_the_valence_band_top_eV": {"300 K": [-0.15, -0.09, -0.02, 0.1], "600 K": [-0.33, -0.21, -0.08, 0.09], "900 K": [-0.52, -0.35, -0.16, 0.06]}, "conductivity_mass_in_electron_masses": {"300 K": [2.1, 2.1, 2.1, 2.3], "600 K": [2.2, 2.2, 2.3, 2.5], "900 K": [2.5, 2.5, 2.6, 2.9]}, "seebeck_mass_in_electron_masses": {"300 K": [3.5, 3.5, 3.3, 1.6], "600 K": [2.4, 2.4, 2.3, 1.8], "900 K": [2.1, 2.1, 2.1, 1.9]}, "highest_power_factor_over_relaxation_time_1e10_W_per_m_K2_s": {"300 K": 10, "600 K": 15, "900 K": 21}, "doping_at_that_power_factor_per_cm3": {"300 K": 2e+20, "600 K": 4e+20, "900 K": 6e+20}, "seebeck_coefficient_at_that_power_factor_microvolt_per_K": {"300 K": 184, "600 K": 184, "900 K": 178}, "gap_of_these_bands_eV": 3.85}, "structure": {"cell": {"a": 3.967, "b": 7.741, "c": 20.136}, "sites": [["Ba", "4i", 0, 0, 0.2404], ["Ca", "2a", 0, 0, 0], ["Ca", "2d", 0.5, 0, 0.5], ["Ta", "8l", 0, 0.2514, 0.3998], ["O", "4h", 0, 0.1864, 0.5], ["O", "4i", 0, 0, 0.3824], ["O", "4j", 0.5, 0, 0.0709], ["O", "8l", 0, 0.2441, 0.087], ["O", "8l", 0, 0.3029, 0.3094]], "relaxed_in": "r²SCAN", "starting_structure": "a guess, made by putting other elements into another crystal's structure, and relaxing or resizing it with learned potentials"}, "ground_state": {"method": "r²SCAN", "program": "dft", "energy_above_hull_meV_per_atom": 0, "magnetic_order": "none"}, "notes_on_the_results": {"notes": ["The bands are r²SCAN's, corrected by a fit to HSE06's own levels at 36 k-points. Near the edges the fit misses a point that is left out of it by about 2 meV, on average.", "The bands have a gap of 3.85 eV, against a gap of 2.83 eV in r²SCAN with spin–orbit coupling.", "Within 0.3 eV of their top, the valence bands have maxima at the zone-boundary point k = (0.5, 0, 0.5) (one valley), at the zone-boundary point k = (0.5, 0.5, 0.5) (one valley, 0.18 eV lower) and at Γ (one valley, 0.30 eV lower). Here k is in the reciprocal axes of the conventional cell. Valleys with a barrier of under 15 meV between them count as one. Where two bands cross, the interpolation can make the crossing look like a valley.", "The sums count the calculated bands' states within 1.2 eV of the band edges, with BoltzTraP2's limit on the Fermi function's argument (fd._FD_XMAX) set to 60. For the second set, our script finds the mean squared velocity at each energy in bins of 0.005 meV, on up to eight randomly shifted k-meshes.", "BoltzTraP2 interpolated the bands from 470 k-points that symmetry leaves distinct, and misses further points near the edges by about 1 meV. The crystal's lattice planes lie up to 10.1 Å apart, so each k-point near a band edge was put on a line of 16 across the zone, at right angles to those planes. As a check, the sums were repeated with lines of half as many, and with a Fourier series that is smoother from one line to the next, each time with other random shifts. That changes the given tables of Seebeck coefficients and conductivities by 5% or less, with a coefficient's size taken as at least 86 μV/K and at most 500. The values along an axis are null wherever it conducts under 2% as well as the best, since the fit's errors of a few meV can exceed the bands' own dispersion along it.", "The values without an axis are for grains of all orientations side by side. It can conduct under 5% as well along b and along c as it does at best, so the coefficient there is of little use."]}, "run_times": {"this_property": ["r²SCAN+SOC single point with band energies, 5 runs (22 atoms, 36 k-points): from 18 s (bands at 6 k-points) to 58 s (bands at 65 k-points) on 16 vCPUs (AMD EPYC), summing to 3.3 min.", "Gaussian-process model of a hybrid's correction to the bands, 3 runs: 1 to 2 s each on 4 vCPUs (AMD EPYC), summing to 5 s.", "HSE06+SOC single point with band energies, 3 runs (22 atoms, 15 k-points, light settings): from 76 s (bands at 9 k-points) to 85 s (bands at 12 k-points) on 32 vCPUs, summing to 4.1 min.", "r²SCAN+SOC single point with band energies, 4 runs (22 atoms, 36 k-points, bands at 80 k-points): 2.0 to 3.0 min each on 16 vCPUs (Intel Xeon), summing to 10 min.", "BoltzTraP2, band interpolation and Boltzmann transport, 3 runs (22 atoms, 16 bands): from 21 s (256 irreducible k-points) to 25 s (470 irreducible k-points) on 4 vCPUs (AMD EPYC), summing to 70 s.", "BoltzTraP2, band interpolation and search for valleys (22 atoms, 16 bands, 156 irreducible k-points): 4 s on 4 vCPUs (AMD EPYC).", "Together these used 5.9 vCPU-hours."]}}